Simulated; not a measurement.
{"formula": "Y7Pt2S2", "space_group": "Imm2", "property": "optical response and colour of a metal", "method": {"name": "r²SCAN", "program": "dft", "known_error": "In our tests on 21 metals, its reflectance near 633 nm missed the measured one by 4 percentage points in the median, but by 19 to 28 in copper, TiN and AuAl₂, and in an earlier test by 38 in VN."}, "notes": ["The spectrum is that of independent particles, without local fields or spin–orbit coupling. The free electrons' damping isn't calculated, but taken as 0.1 eV. The transitions between bands are smeared by 0.1 eV, and their lifetimes, which would smooth peaks and dips, are left out.", "A reflectance is a flat surface's at normal incidence, and the colour is that of its mirror reflection in daylight. They and ε are means over polarisations. The film is free-standing and has that mean ε, and the sunlight is AM1.5G. The sphere is far smaller than the wavelength, and a value for a range is a mean over photon energy.", "The lowest plasmon is taken as the first energy at which ε₁ rises through zero with an ε₂ under 2, or under 5 if that zero is sharp. The strongest peak of energy loss can lie far higher. Over 8 eV ε₁ often grazes zero, so the plasmon can be many eV wide, and another zero could have counted. Its energy hasn't been tested against measurement."], "structure": {"cell": {"a": 3.86, "b": 15.038, "c": 9.335}, "sites": [["Y", "2a", 0, 0, 0], ["Y", "4d", 0, 0.1183, 0.3872], ["Y", "4d", 0, 0.3169, 0.5987], ["Y", "4d", 0, 0.3706, 0.2359], ["Pt", "4d", 0, 0.2393, 0.8946], ["S", "2a", 0, 0, 0.6301], ["S", "2b", 0, 0.5, 0.7371]], "relaxed_in": "r²SCAN", "starting_structure": "a guess, made by putting other elements into a structure that a learned potential had relaxed, and scaling its cell"}, "values": {"unscreened_plasma_energy_of_free_electrons_eV": 2.02, "least_unscreened_plasma_energy_over_polarisations_eV": 1.02, "polarisation_of_plasmon_and_onset": "along a", "lowest_plasmon_eV": 14.06, "interband_onset_eV": null, "reflectance_percent": {"450 nm": 35, "550 nm": 45, "633 nm": 46, "650 nm": 47}, "permittivity_at_633_nm": {"ε1": 0.77, "ε2": 13}, "interband_ε2": {"0.5 eV": 39, "0.75 eV": 30, "1 eV": 24, "1.25 eV": 21, "1.5 eV": 18, "2 eV": 13, "3 eV": 6.7, "5 eV": 7.8}, "colour_CIELAB": {"L*": 72, "a*": -1, "b*": 11, "C*": 11}, "sunlight_absorbed_by_an_opaque_piece_percent": 52, "daylight_through_a_10_nm_film_percent": 39, "width_of_hyperbolic_range_eV": 0.0, "absorption_of_a_small_sphere_in_water_um2_per_um3": {"400 to 700 nm": 23, "700 to 1350 nm": 7.1}, "mean_interband_ε2_from_800_to_2500_nm": 26}, "ground_state": {"method": "r²SCAN", "program": "dft", "energy_above_hull_meV_per_atom": 70, "magnetic_order": "none"}, "notes_on_the_results": {"notes": ["The free electrons' plasma energy is 2.02 eV (3.2 along a, 1.0 along b and 1.1 along c). The plasmon is given for light polarised along a, where the crystal conducts best. That polarisation's ε₁ first rises through zero at 1.10 eV, but with an ε₂ of 20 that is too damped to count as a plasmon. The lowest zero that is sharp, or has little loss, is the plasmon at 14.06 eV.", "Up to 8 eV, the mean ε₂ of the transitions between bands has a local peak of 8.7 at 4.8 eV. For light polarised along a, the ε₂ of the transitions between bands is already over 1 at 0.3 eV, the lowest energy that is looked at, so no onset is given. A clear window, in which it stays under 1 just above the plasmon, is looked for only where the plasmon lies under 5 eV.", "At 633 nm, by axis, ε is −3.4 + 12i along a, 5.0 + 14i along b and 0.76 + 12i along c. Depending on the polarisation, it reflects 52% along a, 44% along b and 44% along c, a contrast of 9 points by the unrounded values.", "The absorption of a small sphere of it in water has no strong, clear peak between 0.5 and 5 eV, but rises to 52 μm² per μm³ by 5 eV. The sphere's plasmon needs ε₁ near −3.5 and a small ε₂.", "From 0.3 eV, the lowest energy that is looked at, to 2.57 eV, ε₁ is negative for one polarisation and positive for another, and that is the widest of several such stretches. But to count as hyperbolic it has to be larger in size than ε₂ in both, and no such range is 0.05 eV wide. Within that stretch it comes nearest at 0.64 eV, where ε is −11 + 29i along a, 10 + 27i along b and 10 + 42i along c."]}, "run_times": {"this_property": ["r²SCAN single point with independent-particle optics (11 atoms, 225 k-points, 186 bands, k·p interpolation between the k-points): 2.2 min on 4 vCPUs (AMD EPYC)."]}}